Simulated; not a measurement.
{"formula": "BiSb2Te4", "space_group": "R-3m", "property": "plasma frequency and Fermi velocity", "method": {"name": "r²SCAN+rVV10", "program": "The DFT code and BoltzTraP2 26.3.1", "known_error": "In our tests on 28 metals, its plasma frequencies missed the measured ones by 13% in the median and were mostly too high, most of all in the magnets Fe and FeSn, at 1.7 and 2.6 times the measured."}, "notes": ["BoltzTraP2 interpolated the bands from 1909 irreducible k-points. The sums over the Fermi surface are at 300 K, without spin–orbit coupling. The plasma frequency is Drude's, unscreened. All electrons are taken to have one mean free path λ, which isn't calculated. Correlations that make electrons heavier are left out."], "structure": {"cell": {"a": 4.507, "c": 39.151}, "sites": [["Bi", "3a", 0, 0, 0], ["Sb", "6c", 0, 0, 0.4283], ["Te", "6c", 0, 0, 0.134], ["Te", "6c", 0, 0, 0.2875]], "relaxed_in": "r²SCAN+rVV10", "starting_structure": "a calculated one from the Alexandria database"}, "values": {"plasma_frequency_eV": 4.43, "rms_fermi_velocity_1e5_m_per_s": 6.93, "resistivity_times_mean_free_path_1e-16_ohm_m2": 19.2, "lowest_plasma_frequency_eV": 3.27, "highest_plasma_frequency_eV": 4.91, "resistivity_times_mean_free_path_along_best_axis_1e-16_ohm_m2": 16.4, "resistivity_times_mean_free_path_along_worst_axis_1e-16_ohm_m2": 28.8}, "ground_state": {"method": "r²SCAN+rVV10", "program": "dft", "energy_above_hull_meV_per_atom": 78, "magnetic_order": "none"}, "notes_on_the_results": {"notes": ["The plasma frequency is 4.91 eV in the ab plane and 3.27 along c, with a root mean square of 4.43. On their own k-mesh, these sums have 0.51 states per eV and atom at the Fermi level.", "The resistivity times λ is 16.4 × 10⁻¹⁶ Ω m² in the ab plane and 28.8 along c, with a harmonic mean of 19.2."]}, "run_times": {"this_property": ["r²SCAN+rVV10 single point with band energies (7 atoms, 196 k-points, bands at 49 k-points): 15 s on 4 vCPUs (AMD EPYC).", "r²SCAN+rVV10 single point with band energies, 8 runs (7 atoms, 196 k-points): from 7 s (bands at 111 k-points) to 44 s (bands at 1,909 k-points) on 16 vCPUs (AMD EPYC), summing to 2.5 min.", "BoltzTraP2, band interpolation and Boltzmann transport, 5 runs (7 atoms, 6 bands): from 5 s (49 irreducible k-points) to 23 s (1,909 irreducible k-points) on 4 vCPUs (Intel Xeon), summing to 51 s.", "Together these used 45 vCPU-minutes."]}}